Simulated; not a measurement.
{"formula": "Ca3InP3", "space_group": "Pnma", "property": "vacancy", "of": {"defect": "P vacancy", "site": ["P", "4c", 0.0511, 0.25, 0.367], "charge": 0}, "method": {"name": "r²SCAN supercell, relaxed in a fixed cell", "program": "dft", "known_error": "In 25 pure metals the vacancy's energy was 0.3 eV from the measured one on average and up to 1.1 eV off, and five vacancies other than O's in compounds with a gap were 0.2 to 1.1 eV too low; no alloy or metallic compound was checked, and of magnetic compounds only two oxides, whose O vacancies were 0.3 and 0.9 eV too high."}, "notes": ["It is in a supercell of 84 atoms that repeats every 12.1 Å.", "In the compound the chemical potential of P is at most its element's, and wherever it is lower, the vacancy costs less by as much.", "Only the neutral defect was calculated, though in a crystal with a gap a charged one may cost less.", "An element's sites are numbered in the order in which the structure lists them.", "The remaining notes are on the crystal's structure and ground state.", "The gap in r²SCAN is typically 20 to 30% too narrow, by our tests."], "structure": {"cell": {"a": 12.064, "b": 4.145, "c": 13.512}, "sites": [["Ca", "4c", 0.0665, 0.25, 0.1016], ["Ca", "4c", 0.2698, 0.25, 0.2896], ["Ca", "4c", 0.3471, 0.25, 0.0053], ["In", "4c", 0.0508, 0.25, 0.7], ["P", "4c", 0.0511, 0.25, 0.367], ["P", "4c", 0.1028, 0.25, 0.8865], ["P", "4c", 0.2526, 0.25, 0.6287]], "relaxed_in": "r²SCAN", "starting_structure": "a calculated one from the Materials Project"}, "values": {"formation_energy_with_its_atom_put_in_its_element_eV": 2.4, "the_same_with_no_atom_moved_eV": 2.93, "element_as": "black P (space group Cmce; measured enthalpies usually start from red P or else from white P, which lies higher)", "change_of_net_moment_muB": null}, "ground_state": {"method": "r²SCAN", "program": "dft", "energy_above_hull_meV_per_atom": 0, "magnetic_order": "none"}, "notes_on_the_results": {"notes": ["Of the sites that DFT relaxed, the cheapest is P1. The energy with no atom moved is rough, since it adds the gain by relaxing as found on the relaxation's coarser k-points.", "Relaxing moves the nearest atoms: 2 In by 0.31 Å inwards; 4 Ca by between 0.20 Å inwards and 0.15 Å outwards.", "It has no moment in this cell, where both spins share an odd number of electrons equally, though a lone vacancy would have at least one unpaired. The crystal's gap in r²SCAN is 1.31 eV, and the vacancy leaves 1.0 electrons in it, about 0.7 eV above the valence band (from 0.3 to 1.0 eV in this cell), and 1.0 empty states in it, about 0.7 eV above the valence band (from 0.3 to 1.0 eV in this cell).", "The final run's finer k-points raised the vacancy's energy by 0.13 eV, which is included. A learned potential (PET-OMat) gave DFT its first guesses, and found no other low minimum by pushing the atoms around this vacancy. From the undistorted crystal, DFT reached the same energy. Also relaxed: P2, 0.42 eV higher (its largest move is In's 0.37 Å and its highest filled level lies about 1.1 eV above the valence band); P3, 0.62 eV higher (its largest move is In's 0.48 Å and its highest filled level lies about 1.3 eV above the valence band)."]}, "run_times": {"this_property": ["The learned potential PET-OMat, relaxations of a supercell with a vacancy (83 atoms, 3 defect positions): 69 s on 16 vCPUs (AMD EPYC).", "r²SCAN relaxation in a fixed cell, 9 runs (4 k-points): from 31 s (83 atoms, 4 steps) to 1.8 min (83 atoms, spin-polarised, 7 steps) on 16 vCPUs (AMD EPYC), summing to 7.2 min.", "r²SCAN single point, 16 runs (83 atoms): from 18 s (4 k-points) to 51 s (4 k-points, spin-polarised) on 16 vCPUs (AMD EPYC), summing to 10 min.", "r²SCAN single point, 2 runs (28 atoms): 15 s (12 k-points) and 24 s (24 k-points) on 4 vCPUs (AMD EPYC).", "Together these used 5.0 vCPU-hours.", "Its runs, timed or not, include those on the perfect crystal, but not any shared ones behind its element's energy."]}}